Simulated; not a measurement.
{"formula": "NH6AsO4", "space_group": "I-42d", "property": "the electronic and static permittivities, Born charges and optical vibrations at Γ", "method": {"name": "the dielectric response, starting from the crystal as relaxed in LDA", "program": "our DFT code", "run_in": "LDA", "as_run": ["Our DFT code calculated the response to a field and the vibrations at Γ by perturbation theory in LDA, for the relaxed crystal."], "by_quantity": ["birefringence: LDA, of the electrons alone, at long wavelengths; in size", "refractive index: LDA, of the electrons alone, at long wavelengths"], "in_general": "Perturbation theory gives the electronic permittivity and, except in most magnets, the Born charges. Where it can't take the ground state's functional, another stands in. Harmonic vibrations give the ions' part. Against measurements, r²SCAN's electronic permittivity was typically 5% off (HSE06's 2%), at worst 31% high or 66% low, and the top frequency 3%. Across 120 crystals, r²SCAN's static permittivity was typically 4% off below 20, and 21% above. Our DFT code gives the electrons' response and force constants. A repeat uses VASP. Our own scripts take slopes where runs give only forces or Berry phases, impose symmetry and sum rules, find the modes, and apply Gonze and Lee's formulas.", "caveats": ["In the real crystal, the H of each of the shortest hydrogen bonds lies in one of two places at random. Here it lies midway between them."]}, "notes": ["Our DFT code calculated the response to a field and the vibrations at Γ by perturbation theory in LDA, for the relaxed crystal."], "caution": "Some of these results are doubtful; see the notes after them.", "structure": {"cell": {"a": 7.453, "c": 7.698}, "sites": [["N", "4a", 0, 0, 0], ["H", "8d", 0.3382, 0.25, 0.125], ["H", "16e", 0.0196, 0.6151, 0.3259], ["As", "4b", 0, 0, 0.5], ["O", "16e", 0.0888, 0.6663, 0.8717]], "relaxed_in": "LDA", "starting_structure": "a calculated one from the Materials Project"}, "values": {"electronic_permittivity": 2.66, "static_permittivity": null, "refractive_index": 1.63, "birefringence": 0.1, "lowest_optical_vibration_at_Γ_in_cm⁻¹": -132, "highest_vibration_at_Γ_without_the_longitudinal_shift_in_cm⁻¹": 3078, "highest_vibration_at_Γ_with_the_longitudinal_shift_in_cm⁻¹": 3145}, "notes_on_the_results": {"notes": ["Electronic permittivity ε∞, with the ions held: 2.76 in the plane of a and b and 2.44 along c, with a mean of 2.66. Well below the gap and above the vibrations, the mean gives a refractive index of 1.630, and the birefringence is 0.100, with the lower index for a field along c.", "Born charges in e, as means over directions: N −0.92 (principal values −1.02, −1.02 and −0.71), H1 +1.05 (principal values +0.19, +0.19 and +2.76), H2 +0.57 (principal values +0.21, +0.29 and +1.23), As +3.16, O −1.66 (principal values −2.53, −1.58 and −0.86).", "The static permittivity is too unsure to count as a result. A vibration at Γ is imaginary, at 132i cm⁻¹, so in LDA the crystal would distort, unless zero-point motion or heat holds it. The ions' response holds only at a minimum. Moving the atoms along the vibration at 132i cm⁻¹ would lower the space group to Fdd2. From the electrons and the real vibrations alone, the static permittivity would be 14.7 in the plane of a and b and 6.82 along c, with a mean of 12.1.", "Optical vibrations at Γ, without the longitudinal shift, run from 132i to 3078 cm⁻¹, and number 69. Other imaginary ones lie at 128i cm⁻¹. The lowest one's kinetic energy is 37% As, 26% H, 25% O and 12% N, and the highest one's 91% H. With the field that a long polar wave brings, the highest frequency in any direction is 3145 cm⁻¹.", "By site, the lowest vibration's kinetic energy is 37% As, 25% O, 23% H1 and 12% N."], "on_the_method": {"caveats": ["The static permittivity is too unsure to count as a result. A vibration at Γ is imaginary, at 132i cm⁻¹, so in LDA the crystal would distort, unless zero-point motion or heat holds it.", "Other imaginary ones lie at 128i cm⁻¹."]}}, "run_times": {"this_calculation": ["Our DFT code, LDA DFPT Γ-point phonons, permittivity and Born charges with their ground state (24 atoms, 45 k-points, 144-point k-mesh for the field's response in a reduced basis): 46 s on 16 vCPUs (AMD EPYC)."]}}